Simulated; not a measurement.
{"formula": "Li2PaTe3", "space_group": "C2/m", "property": "band gap", "method": {"name": "HSE06, without phonons or spin–orbit coupling", "program": "dft", "known_error": "We have no test on such magnets, and in our tests on four magnetic dioxides of actinides HSE06 missed the measured gap by 0.3 eV on average."}, "notes": ["Whether the gap is direct is judged in the zone of the magnetic cell, which is twice as large as the crystal's primitive cell and folds its bands.", "Spin–orbit coupling, which is left out, splits a partly filled f shell, and may change this gap markedly.", "The remaining notes are on the crystal's structure and ground state.", "Few compounds of Pa have been made, so a missing competing phase is likelier than usual.", "A partly filled 5f shell has several states in r²SCAN, and a calculation can end in one that is up to 0.1 eV per atom above the lowest, with another gap and another ranking of the magnetic orders.", "r²SCAN+rVV10 can choose the wrong magnetic order, or give one to a crystal that really has none."], "caution": "The crystal's structure or ground state is in some doubt; see the notes after the results.", "structure": {"cell": {"a": 7.544, "b": 13.073, "c": 7.406, "beta": 109.89}, "sites": [["Li", "2a", 0, 0, 0], ["Li", "2d", 0, 0.5, 0.5], ["Li", "4g", 0, 0.3274, 0], ["Pa", "4h", 0, 0.1661, 0.5], ["Te", "4i", 0.251, 0, 0.7583], ["Te", "8j", 0.2492, 0.1668, 0.2464]], "relaxed_in": "r²SCAN+rVV10", "starting_structure": "a calculated one from the Alexandria database"}, "values": {"band_gap_eV": 1.93, "gap_type": "direct", "least_direct_gap_eV": 1.93, "band_gap_with_spin_orbit_eV": null}, "ground_state": {"method": "r²SCAN+rVV10", "program": "dft", "energy_above_hull_meV_per_atom": 6, "band_gap_eV": 0.76, "band_gap_with_spin_orbit_eV": 0.59, "magnetic_order": "antiferromagnetic"}, "notes_on_the_results": {"notes": ["HSE06 with spin–orbit coupling isn't set up here for magnets. The change that the coupling makes in r²SCAN+rVV10 would leave a gap of 1.76 eV, but what it does to this partly filled shell there needn't hold in HSE06.", "The remaining notes are on the crystal's structure and ground state.", "The ground state's moments on protactinium are the spins alone, without the orbital moments that spin–orbit coupling brings. The real moments on protactinium, and their order, may be quite different, or they may vanish.", "The ground state's band edges weren't searched for again with spin–orbit coupling, so its gap with that may be too wide."]}, "run_times": {"this_property": ["HSE06 single point with band energies, 2 runs (24 atoms, 12 k-points, bands at 8 k-points, spin-polarised): 8.2 to 13 min each on 32 vCPUs.", "PBEsol+U single point, 2 runs (24 atoms, 4 k-points, spin-polarised): 45 s to 6.8 min each on 4 vCPUs (Intel Xeon).", "PBEsol+U search for the lowest filling of the orbitals (24 atoms, 4 k-points, spin-polarised, light settings): 7.0 min on 4 vCPUs (Intel Xeon).", "Together these used 12 vCPU-hours."]}}